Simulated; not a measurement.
{"formula": "Sc5Co4Au", "space_group": "P4/mmm", "property": "plasma frequency and Fermi velocity", "method": {"name": "r²SCAN", "program": "The DFT code and BoltzTraP2 26.3.1", "known_error": "In our tests on 28 metals, its plasma frequencies missed the measured ones by 13% in the median and were mostly too high, most of all in the magnets Fe and FeSn, at 1.7 and 2.6 times the measured."}, "notes": ["BoltzTraP2 interpolated the bands from 3255 irreducible k-points. The sums over the Fermi surface are at 300 K, without spin–orbit coupling. The plasma frequency is Drude's, unscreened. All electrons are taken to have one mean free path λ, which isn't calculated. Correlations that make electrons heavier are left out.", "These are the figures of the magnetic order that is given, and can change much with that order.", "The remaining notes are on the crystal's structure and ground state.", "r²SCAN puts the magnetic metals Cr, Fe and Co too low in energy beside many of their compounds, so one that has been made can seem unstable, most of all where that element is among its competing phases.", "r²SCAN can give a metal moments that are too large, or that the real one lacks, and can choose the wrong order."], "caution": "The crystal's structure or ground state is in some doubt; see the notes after the results.", "values": {"plasma_frequency_eV": 3.37, "rms_fermi_velocity_1e5_m_per_s": 4.37, "resistivity_times_mean_free_path_1e-16_ohm_m2": 21.5, "lowest_plasma_frequency_eV": 1.29, "highest_plasma_frequency_eV": 4.02, "resistivity_times_mean_free_path_along_best_axis_1e-16_ohm_m2": 15.8, "resistivity_times_mean_free_path_along_worst_axis_1e-16_ohm_m2": 80.0}, "structure": {"cell": {"a": 3.169, "c": 16.251}, "sites": [["Sc", "1a", 0, 0, 0], ["Sc", "2g", 0, 0, 0.1918], ["Sc", "2g", 0, 0, 0.3841], ["Co", "2h", 0.5, 0.5, 0.0968], ["Co", "2h", 0.5, 0.5, 0.2923], ["Au", "1d", 0.5, 0.5, 0.5]], "relaxed_in": "r²SCAN", "starting_structure": "a calculated one from the Open Quantum Materials Database"}, "ground_state": {"method": "r²SCAN", "program": "dft", "energy_above_hull_meV_per_atom": 4, "magnetic_order": "antiferromagnetic", "kind_of_order_is_decided_in_this_method": false}, "notes_on_the_results": {"notes": ["The plasma frequency is 4.02 eV in the ab plane and 1.29 along c, with a root mean square of 3.37. On their own k-mesh, these sums have 0.37 states per eV and atom at the Fermi level.", "The resistivity times λ is 15.8 × 10⁻¹⁶ Ω m² in the ab plane and 80.0 along c, with a harmonic mean of 21.5.", "The remaining notes are on the crystal's structure and ground state.", "The magnetic order is undecided, since the lowest states are too close to rank with confidence.", "A further run with spin–orbit coupling ended with markedly other moments than the ground state's, which may or may not be the coupling's doing."]}, "run_times": {"this_property": ["r²SCAN single point with band energies, 24 runs (20 atoms, 256 k-points, spin-polarised): from 42 s (bands at 42 k-points) to 2.5 min (bands at 320 k-points) on 16 vCPUs (AMD EPYC), summing to 38 min.", "BoltzTraP2, band interpolation and Boltzmann transport, 5 runs (20 atoms): from 7 s (24 bands, 42 irreducible k-points) to 23 s (24 bands, 1,155 irreducible k-points) on 4 vCPUs (AMD EPYC), summing to 60 s.", "BoltzTraP2, band interpolation and Boltzmann transport (20 atoms, 26 bands, 3,255 irreducible k-points): 79 s on 32 vCPUs (AMD EPYC).", "Together these used 11 vCPU-hours."]}}